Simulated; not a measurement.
{"formula": "Ca3In2Sn3", "space_group": "Cmcm", "property": "Mössbauer parameters", "of": {"nucleus": "119Sn"}, "method": {"name": "r²SCAN", "program": "dft", "known_error": "In our tests its isomer shifts missed 27 measured ones by 0.12 mm/s on average, and its splittings were typically a quarter off, and too large for tin(II)."}, "notes": ["The parameters are for atoms at rest. Velocities are for the γ ray of 23.87 keV. The splitting has the sign of eQVzz, for the excited level's tabulated quadrupole moment Q of −132 mb (Stone, IAEA, INDC(NDS)-0833, 2021). A site's number counts its element's sites in the structure's order.", "The isomer shift is against CaSnO₃ or SnO₂, from the density at the nucleus by a straight line that is fitted to the measured shifts of 27 sites. How well it ranks similar crystals hasn't been tested.", "Spin–orbit coupling is left out, which can move the gradients at and beside In and Sn. In our tests it moved some heavy elements' by next to nothing, and Bi's in Bi₂Se₃ by over half."], "values": {"sites": {"Sn1": {"isomer_shift_mm_per_s": 2.04, "quadrupole_splitting_mm_per_s": 1.65, "Vzz_1e21_V_per_m2": -19.8, "asymmetry": 0.07, "Vzz_axis": "along a"}, "Sn2": {"isomer_shift_mm_per_s": 2.16, "quadrupole_splitting_mm_per_s": -0.73, "Vzz_1e21_V_per_m2": 8.37, "asymmetry": 0.57, "Vzz_axis": "towards a neighbouring Sn"}}, "mean_isomer_shift_mm_per_s": 2.12}, "structure": {"cell": {"a": 4.727, "b": 12.139, "c": 15.974}, "sites": [["Ca", "4c", 0, 0.1698, 0.25], ["Ca", "8f", 0, 0.4411, 0.1137], ["In", "8f", 0, 0.2569, 0.6037], ["Sn", "4c", 0, 0.8919, 0.25], ["Sn", "8f", 0, 0.1156, 0.0481]], "relaxed_in": "r²SCAN", "starting_structure": "a calculated one from the Alexandria database"}, "ground_state": {"method": "r²SCAN", "program": "dft", "energy_above_hull_meV_per_atom": 69, "magnetic_order": "none"}, "notes_on_the_results": {"notes": ["By Löwdin's projections, Sn1's valence shell holds 1.41 s and 3.18 p electrons, of which the p orbital along the axis of Vzz holds 1.27 electrons, and the two across it 0.95 each on average; Sn2's valence shell holds 1.40 s and 2.90 p electrons, of which the p orbital along the axis of Vzz holds 0.90 electrons, and the two across it 1.00 each on average. These counts move charge from anions to cations, so they compare only between sites with like neighbours, and to about 0.03 electron. In our tests such counts followed large changes of a gradient, but not always those of about 10%. In a few test crystals an s electron was worth about +3.6 mm/s of shift, and a p electron −0.4."]}, "run_times": {"this_property": ["r²SCAN single point with electric field gradients, 2 runs (16 atoms): 21 s (192 k-points) and 30 s (480 k-points) on 16 vCPUs (AMD EPYC).", "r²SCAN single point (16 atoms, 192 k-points): 23 s on 16 vCPUs (AMD EPYC).", "Together these used 20 vCPU-minutes."]}}